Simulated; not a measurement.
{"formula": "Sr2RhPt3", "space_group": "R-3m", "property": "relaxed structure and formation energy", "method": {"name": "r²SCAN", "program": "our DFT code", "known_error": "On alloys and other crystals with few anions or none in our tests, it missed measured formation enthalpies by 0.05 eV per atom and volumes by 1.5% on average. Its competing phases and elements may have used any of our builds. Put on one zero, their energies agreed within 0.13 meV per atom in nine of ten, but about one magnetic run in fifty ended in another state."}, "notes": ["A learned potential took the relaxation's first steps, and DFT finished it. No distortion of lower symmetry was looked for, except any that an order of spins or orbitals brings, so the crystal may be unstable against one.", "The values with spin–orbit coupling rest on a further run, with no atom moved. All the others leave it out. In our tests on six compounds, our DFT code and VASP differed by 0.01 eV per atom on average in the coupling's effect on the formation energy.", "The hull is built from a list of measured and predicted phases of these elements, in the same method. Most of those were relaxed by a learned potential and then loosely by DFT, which in a few left the potential's cell as it was.", "In our tests the cohesive energies of 22 transition metals missed by 0.4 eV per atom on average, and a compound carries its elements' errors in proportion.", "The states at the Fermi level are averaged over about 0.1 eV.", "The formation energy is relative to fcc Sr (ferromagnetic in r²SCAN, unlike the real metal; the moments lower that metal by about 8 meV per Sr atom), fcc Rh and fcc Pt.", "Our list of phases has no other structure of this formula, so none was compared."], "structure": {"cell": {"a": 5.497, "c": 13.478}, "sites": [["Sr", "6c", 0, 0, 0.3744], ["Rh", "3a", 0, 0, 0], ["Pt", "9d", 0.5, 0, 0.5]], "relaxed_in": "r²SCAN", "before_relaxation": {"source": "a guess, made by putting other elements into another crystal's structure, and relaxing or resizing it with learned potentials", "space_group": "R-3m", "cell": {"a": 5.512, "c": 13.528}, "sites": [["Sr", "6c", 0, 0, 0.3745], ["Rh", "3a", 0, 0, 0], ["Pt", "9d", 0.5, 0, 0.5]]}}, "values": {"formation_energy_eV_per_atom": -0.823, "energy_above_hull_meV_per_atom": 0, "cohesive_energy_eV_per_atom": 5.17, "band_gap_eV": 0.0, "states_at_fermi_level_per_eV_per_atom": 0.33, "unenhanced_sommerfeld_coefficient_mJ_per_K2_per_mol_of_atoms": 0.77, "density_g_per_cm3": 12.19, "volume_Å3_per_atom": 19.6, "magnetic_order": "none", "formation_energy_with_spin_orbit_eV_per_atom": -0.797, "band_gap_with_spin_orbit_eV": 0.0, "states_at_fermi_level_with_spin_orbit_per_eV_per_atom": 0.35, "dimensions_of_bonding": 3, "is_polar": false, "nearest_neighbours_Å": {"Pt–Pt": 2.75, "Rh–Pt": 2.75, "Sr–Pt": 3.22}, "neighbours": {"Sr": "9 Pt (3 at 3.22 and 6 at 3.23 Å), 3 Rh at 3.22 Å and 4 Sr (3 at 3.36 and 1 at 3.39 Å)", "Rh": "6 Pt at 2.75 Å and 6 Sr at 3.22 Å [icosahedron]", "Pt": "4 Pt at 2.75 Å, 2 Rh at 2.75 Å and 6 Sr (2 at 3.22 and 4 at 3.23 Å) [icosahedron]"}, "lowest_mixture_of_other_formulas": [{"formula": "SrPt2", "space_group": "Fd-3m", "share_of_atoms": 0.5, "formation_energy_eV_per_atom": -0.946, "structure_is_from": "the Materials Project"}, {"formula": "SrRhPt", "space_group": "Imma", "share_of_atoms": 0.5, "formation_energy_eV_per_atom": -0.664, "structure_is_from": "Alexandria"}], "energy_above_that_mixture_meV_per_atom": -17}, "notes_on_the_results": {"notes": ["The relaxed crystal is itself among the listed phases, one built by analogy with a form of Sr₂RhIr₃.", "No lower state came from starting with parallel or opposed spins."]}, "run_times": {"relaxation_and_ground_state": ["The learned potential PET-MAD, first guess at the structure, which DFT may not use (6 atoms): 14 s on 4 vCPUs (Intel Xeon).", "Our DFT code, r²SCAN single point, 9 runs: from 6 s (6 atoms, 432 k-points, light settings) to 20 s (12 atoms, 200 k-points, spin-polarised, light settings) on 4 vCPUs (AMD EPYC), summing to 98 s.", "Our DFT code, r²SCAN single point, 2 runs (12 atoms, spin-polarised, light settings): 12 s (200 k-points) and 15 s (216 k-points) on 16 vCPUs (AMD EPYC).", "Our DFT code, r²SCAN relaxation (6 atoms, 7×7×7 k-mesh, 5 steps): 13 s on 4 vCPUs (AMD EPYC).", "Our DFT code, r²SCAN relaxation (6 atoms, 9×9×9 k-mesh, 4 steps): 7 s on 16 vCPUs (AMD EPYC).", "Our DFT code, r²SCAN single point with band energies (6 atoms, 7×7×7 k-mesh, bands at 189 k-points): 13 s on 4 vCPUs (AMD EPYC).", "Our DFT code, r²SCAN single point with density of states (6 atoms, 196 k-points, 1,568-point k-mesh for the density of states): 14 s on 4 vCPUs (AMD EPYC).", "Our DFT code, r²SCAN+SOC single point with density of states (6 atoms, 196 k-points, 1,568-point k-mesh for the density of states): 16 s on 16 vCPUs (AMD EPYC).", "Together these used 23 vCPU-minutes."]}}